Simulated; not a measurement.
{"formula": "SrTaO3", "space_group": "P4/mbm", "property": "relaxed structure and formation energy", "method": {"name": "r²SCAN", "program": "dft", "known_error": "On oxides and halides in our tests, it missed measured formation enthalpies by 0.07 eV per atom and volumes by 1% on average. Its competing phases and elements may have used any of our builds. Put on one zero, their energies agreed within 0.13 meV per atom in nine of ten, but about one magnetic run in fifty ended in another state."}, "notes": ["The values with spin–orbit coupling rest on a further run, with no atom moved. All the others leave it out.", "The hull is built from a list of measured and predicted phases of these elements, in the same method. Most of those were relaxed by a learned potential and then loosely by DFT, which in a few left the potential's cell as it was.", "In our tests the cohesive energies of 22 transition metals missed by 0.4 eV per atom on average, and a compound carries its elements' errors in proportion.", "The states at the Fermi level are averaged over about 0.1 eV.", "A label such as O1 counts that element's sites, in the structure's order.", "The formation energy is relative to fcc Sr (ferromagnetic in r²SCAN, unlike the real metal; the moments lower that metal by about 8 meV per Sr atom), bcc Ta and O₂ molecules."], "caution": "Some of these results are doubtful; see the notes after them.", "structure": {"cell": {"a": 5.68, "c": 4.047}, "sites": [["Sr", "2c", 0, 0.5, 0.5], ["Ta", "2a", 0, 0, 0], ["O", "2b", 0, 0, 0.5], ["O", "4g", 0.2252, 0.7252, 0]], "relaxed_in": "r²SCAN", "before_relaxation": {"source": "a calculated one from the Alexandria database", "space_group": "P4/mbm", "cell": {"a": 5.725, "c": 4.089}, "sites": [["Sr", "2c", 0, 0.5, 0.5], ["Ta", "2a", 0, 0, 0], ["O", "2b", 0, 0, 0.5], ["O", "4g", 0.2251, 0.7251, 0]]}}, "values": {"formation_energy_eV_per_atom": -3.124, "energy_above_hull_meV_per_atom": 72, "cohesive_energy_eV_per_atom": 6.78, "band_gap_eV": 0.0, "states_at_fermi_level_per_eV_per_atom": 0.24, "unenhanced_sommerfeld_coefficient_mJ_per_K2_per_mol_of_atoms": 0.56, "density_g_per_cm3": 8.05, "volume_Å3_per_atom": 13.06, "magnetic_order": "none", "formation_energy_with_spin_orbit_eV_per_atom": -3.123, "band_gap_with_spin_orbit_eV": 0.0, "states_at_fermi_level_with_spin_orbit_per_eV_per_atom": 0.24, "dimensions_of_bonding": 3, "is_polar": false, "nearest_neighbours_Å": {"Ta–O": 2.02, "Sr–O": 2.71}, "neighbours": {"Sr": "12 O (4 at 2.71, 4 at 2.84 and 4 at 2.99 Å) [SrO₁₂ cuboctahedron]", "Ta": "6 O at 2.02 Å [TaO₆ octahedron]", "O1": "2 Ta at 2.02 Å (180° apart) and 4 Sr at 2.84 Å", "O2": "2 Ta at 2.02 Å (169° apart) and 4 Sr (2 at 2.71 and 2 at 2.99 Å)"}, "shortest_distances_of_other_pairs_Å": {"Sr–Ta": 3.49}, "lowest_mixture_of_other_formulas": [{"formula": "Sr5Ta4O15", "space_group": "P-3c1", "share_of_atoms": 0.96, "formation_energy_eV_per_atom": -3.329, "structure_is_from": "the Materials Project"}, {"formula": "Ta", "space_group": "P-42_1m", "share_of_atoms": 0.04, "formation_energy_eV_per_atom": -0.01, "lies_below_the_elements_reference": true, "structure_is_from": "the Materials Project"}], "energy_above_that_mixture_meV_per_atom": 72}, "notes_on_the_results": {"notes": ["A learned potential took the relaxation's first steps, and DFT finished it. Its relaxation looked for no distortion of lower symmetry, except any that an order of spins or orbitals brings. A separate calculation of its harmonic phonons, in the same method, gave an imaginary mode. That may mean that the crystal would distort at 0 K, but in a metal or a magnet it can also be only an error of that calculation. These values are for the structure as given.", "Through its 12 O, Sr shares faces with 6 Sr and 8 Ta, and corners with 12 Sr. Through its 6 O, Ta shares faces with 8 Sr, and corners with 6 Ta (Ta–O–Ta 169 to 180°).", "Another structure of this formula, one built by analogy in space group Pnma, lies 1 meV per atom above the crystal, which counts as a tie, and has nearly the same volume.", "No lower state came from starting with parallel or opposed spins."]}, "run_times": {"relaxation_and_ground_state": ["The learned potential PET-MAD, first guess at the structure, which DFT may not use (10 atoms): 15 s on 4 vCPUs (AMD EPYC).", "r²SCAN single point, 12 runs: from 6 s (10 atoms, 175 k-points, light settings) to 16 s (20 atoms, 72 k-points, spin-polarised, light settings) on 4 vCPUs (AMD EPYC), summing to 2.0 min.", "r²SCAN relaxation (10 atoms, 300 k-points, 6 steps): 15 s on 4 vCPUs (AMD EPYC).", "r²SCAN relaxation (10 atoms, 648 k-points, 6 steps): 10 s on 16 vCPUs (AMD EPYC).", "r²SCAN single point with band energies (10 atoms, 350 k-points, bands at 176 k-points): 5 s on 16 vCPUs (AMD EPYC).", "r²SCAN single point with density of states (10 atoms, 175 k-points, 1,400-point k-mesh for the density of states): 9 s on 4 vCPUs (AMD EPYC).", "r²SCAN+SOC single point with density of states (10 atoms, 175 k-points, 1,400-point k-mesh for the density of states): 17 s on 16 vCPUs (AMD EPYC).", "Together these used 19 vCPU-minutes."]}}